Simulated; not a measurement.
{"reaction": "Sn(OEt)4 + HF → SnF(OEt)3 + EtOH", "what": "Exchange of OEt in tetraethoxotin with HF, in the gas", "ligands": {"OEt": "ethoxo"}, "about": "Each species is calculated as one uncharged molecule in vacuum, in its lowest form found, whatever its form in a real solid, liquid or vapour. Molecules are chosen to fill series, and some have never been made.", "series": ["Exchange of OEt in M(OEt)4 with HF, in the gas", "Exchange of X in SnX4 with HF, in the gas", "Exchange of OEt in Sn(OEt)4 with a co-reactant, in the gas"], "method": {"program": "The DFT code, in Gaussian basis sets, with all electrons and scalar relativity (X2C).", "structures": "Shapes, conformers and spins were searched with the learned potential OrbMol-v2. The lowest few of each spin were then relaxed in PBE0-D3(BJ), which also gave the harmonic vibrations. That used x2c-TZVPPall on C and H, and the energies' basis on other atoms.", "energies": "Single points on those structures, each with a search for lower electronic states, in x2c-TZVPPall (quadruple zeta from K on) with added diffuse functions, and with no counterpoise correction. Open shells are unrestricted, and so is a singlet where that lowers it. Each species has the spin that is lowest in ωB97M-V, which is the main method. ωB97M(2) is a double hybrid.", "CCSD(T)": "On restricted Hartree–Fock orbitals, in x2c-TZVPPall, plus MP2's change on going to x2c-QZVPPall with added diffuse functions. Hf to Hg instead have cc-pwCVTZ-PP and cc-pwCVQZ-PP, with core potentials. The valence is correlated, with any shells just under it, and the rest is frozen. It isn't extrapolated to a complete basis.", "thermal_terms": "An ideal gas at 1 bar, of rigid rotors with PBE0-D3(BJ)'s unscaled harmonic vibrations. The entropy of modes under about 100 cm⁻¹ is damped by Grimme's formula. Only one conformer counts, so entropies and free energies of floppy molecules are rough. All the methods share these terms, and the spin–orbit shift.", "charges_and_bond_orders": "Intrinsic charges and spin populations come from the DFT code's own form of intrinsic atomic orbitals, and bond orders are Wiberg–Mayer indices in similar orbitals.", "spin_orbit_coupling": "Its shift is that of self-consistent two-component PBE0, in a triple-zeta basis with spin–orbit core potentials on heavy atoms. A light degenerate radical has its first-order lowering instead, and a free F, Cl or Br atom has its hydride's shift plus that lowering (an atom's from the DFT code's built-in PBE atom)."}, "check_against_measurements": "This reaction counts as unchecked, as the check had too few cases like it. On 30 measured exchange enthalpies (nearly all the mean, per ligand, of replacing all of a centre's halides, methyls or hydrides with HF or water), ωB97M-V is off by a mean of 5 kJ/mol (11%), and passes the marks that were set beforehand.", "check_of_the_search": "Of 139 random reactions that were searched again, with 2.5 times the effort and other random starts, 0 of 263 species and 2 of 32 saddles came out over 4 kJ/mol lower. The largest fall in a barrier was 41 kJ/mol (13%). The reaction enthalpies moved by a mean of 0.1 kJ/mol (0.04%). That leaves out 1 whose repeat hadn't ended.", "products_less_reactants": {"enthalpy_at_298_K_kJ_per_mol": {"ωB97M-V": -28.7, "PBE0-D3(BJ)": -27.6, "r²SCAN-D4": -32.3, "ωB97M(2)": -26.4, "CCSD(T)": -20.3}, "agreement": "The 5 values agree on its sign. They span 12 kJ/mol, or 42% of ωB97M-V's.", "its_parts_kJ_per_mol": {"ωB97M-V electronic energy": -32.0, "spin–orbit shift": 0.1, "PBE0-D3(BJ) zero-point energy": 7.1, "heating to 298 K": -3.9}, "PBE0-D3(BJ)_entropy_at_298_K_J_per_mol_K": 43, "ωB97M-V_Gibbs_energy_at_1_bar_kJ_per_mol": {"298 K": -42, "500 K": -52, "700 K": -63}, "D3(BJ)_dispersion's_part_of_PBE0's_value_kJ_per_mol": 11.3}, "barrier": {"path": "One step, in the reactant's spin, in which one molecule of the co-reactant binds to the centre, and passes a hydrogen to the leaving ligand's donor atom. No other mechanism was searched, and one may be faster. Any complex of the two reactants isn't calculated here. Where a Lewis acid meets a base such as NH3 or H2O, the barrier from their complex can be higher by 100 kJ/mol or more.", "search": "It's the lowest found in 48 tries with the learned potential OrbMol-v2, refined in PBE0-D3(BJ). Only the potential's own saddle, which lies close by, was followed downhill to both sides.", "check_against_measurements": "This kind of step is unchecked, as the check had no such case. A check on 9 measured activation energies (of β-hydride elimination from alkyls of B, Al and Ga, and of the decay of SiH4, Si2H6 and GeH4) missed its marks, as only 5 gave a saddle in PBE0. With ωB97M-V added for such saddles, 9 of the same cases give one, and ωB97M-V is off by a mean of 10 kJ/mol (6.3%), and most on Si2H6, whose saddle lies under its products. Its changes between like molecules are 83% off, and too few are clear for a verdict.", "notes": ["The saddle lies below the separate reactants, which first bind to each other.", "In enthalpy the saddle lies below the separate products, so parting those takes more than this barrier."], "from_the_separate_reactants_to_the_saddle_without_tunnelling": {"enthalpy_at_298_K_kJ_per_mol": {"ωB97M-V": -35.9, "PBE0-D3(BJ)": -36.0, "r²SCAN-D4": -48.4, "ωB97M(2)": -31.0, "CCSD(T)": -27.5}, "agreement": "The 5 values agree on its sign. They span 21 kJ/mol, or 58% of ωB97M-V's.", "its_parts_kJ_per_mol": {"ωB97M-V electronic energy": -33.1, "spin–orbit shift": 0.1, "PBE0-D3(BJ) zero-point energy": 3.7, "heating to 298 K": -6.6}, "PBE0-D3(BJ)_entropy_at_298_K_J_per_mol_K": -150, "ωB97M-V_Gibbs_energy_at_1_bar_kJ_per_mol": {"298 K": 9, "500 K": 39, "700 K": 69}, "D3(BJ)_dispersion's_part_of_PBE0's_value_kJ_per_mol": -8.3}, "saddle_in_PBE0-D3(BJ)": {"imaginary_wavenumber_cm⁻¹": 364, "breaking": [{"bond": "F–H", "length_Å": 1.112, "order": 0.41}, {"bond": "Sn–O", "length_Å": 2.056, "order": 0.51}], "forming": [{"bond": "O–H", "length_Å": 1.235, "order": 0.39}, {"bond": "Sn–F", "length_Å": 2.304, "order": 0.2}], "moving_hydrogen's_intrinsic_charge_e": 0.42, "centre's_intrinsic_charge_e": 1.81, "atoms_Å": "Sn 0.000 0.000 0.000; C -3.432 -0.152 0.001; C -2.610 -1.288 -0.562; O -1.338 -1.403 0.054; H -4.423 -0.134 -0.458; H -3.555 -0.261 1.081; H -2.957 0.812 -0.199; H -3.110 -2.244 -0.379; H -2.501 -1.172 -1.644; C 2.798 1.637 -1.165; C 2.576 0.247 -1.710; O 1.216 -0.168 -1.649; H 2.562 1.682 -0.100; H 2.181 2.370 -1.687; H 3.846 1.921 -1.285; H 3.168 -0.482 -1.152; H 2.873 0.185 -2.760; C -1.089 1.641 2.812; C -0.098 2.249 1.847; O -0.326 1.850 0.506; H -2.112 1.876 2.514; H -0.980 0.553 2.850; H -0.926 2.021 3.823; H 0.924 2.007 2.161; H -0.192 3.340 1.849; C 1.794 -2.885 0.754; C 1.338 -1.913 1.820; O 1.285 -0.577 1.362; H 1.080 -2.919 -0.073; H 2.771 -2.598 0.361; H 1.872 -3.894 1.164; H 0.364 -2.227 2.213; H 2.043 -1.921 2.658; F -0.806 0.687 -2.046; H 0.253 0.381 -2.193"}}, "rates": {"method": "Transition-state theory for this one path, with no tunnelling or recrossing, for a free precursor molecule in 100 Pa of the co-reactant. It's capped where the step or its reverse would outrun the collisions of hard spheres 5 Å across. Where the two bind by over about 90 kJ/mol, most of the precursor can be held as their complex, and reacts more slowly than this. It's the forward rate alone, in the high-pressure limit, so a small molecule at a reactor's pressure can be far slower, and a surface far faster. The rates aren't checked against measurements, and an error of 10 kJ/mol changes one 8-fold at 300 °C. The methods share their entropies, whose error can be tenfold too, and isn't in the spread.", "200 °C": {"log10_of_the_rate_per_s": {"ωB97M-V": 6.2, "PBE0-D3(BJ)": 6.2, "r²SCAN-D4": 6.9, "ωB97M(2)": 5.6, "CCSD(T)": 5.2}, "spread_across_methods_in_powers_of_ten": 1.7, "at the cap that the reactants' meeting sets": ["r²SCAN-D4"], "in_ωB97M-V": {"set_by": "the saddle", "ΔH_kJ_per_mol": -37, "log10_of_the_prefactor_of_exp(−ΔH/RT)_per_s": 2.0}}, "300 °C": {"log10_of_the_rate_per_s": {"ωB97M-V": 5.5, "PBE0-D3(BJ)": 5.6, "r²SCAN-D4": 6.7, "ωB97M(2)": 5.1, "CCSD(T)": 4.8}, "spread_across_methods_in_powers_of_ten": 1.9, "in_ωB97M-V": {"set_by": "the saddle", "ΔH_kJ_per_mol": -38, "log10_of_the_prefactor_of_exp(−ΔH/RT)_per_s": 2.1}}, "400 °C": {"log10_of_the_rate_per_s": {"ωB97M-V": 5.1, "PBE0-D3(BJ)": 5.1, "r²SCAN-D4": 6.1, "ωB97M(2)": 4.7, "CCSD(T)": 4.5}, "spread_across_methods_in_powers_of_ten": 1.6, "in_ωB97M-V": {"set_by": "the saddle", "ΔH_kJ_per_mol": -38, "log10_of_the_prefactor_of_exp(−ΔH/RT)_per_s": 2.2}}}, "species": [{"species": "Sn(OEt)4", "name": "tetraethoxotin", "formula": "C8H20O4Sn", "spin": "singlet", "starts_relaxed": {"by the learned potential": 64, "by DFT, until clearly higher": 2}, "in_PBE0-D3(BJ)": {"bonds_to_the_centre": [{"ligand": "OEt", "count": 4, "distances_Å": {"Sn–O": 1.949}, "bond_order": 0.73, "relaxed_force_constant_N_per_m": 326, "ligand's_intrinsic_charge_e": -0.45}], "angles_degrees": {"O–Sn–O": [105, 118]}, "centre's_charge_e": {"intrinsic": 1.8, "Bader": 2.44}, "dipole_moment_D": 0.01, "highest_filled_level_eV": -7.68, "orbital_gap_eV": 6.63, "zero_point_energy_kJ_per_mol": 736.0, "entropy_at_298_K_J_per_mol_K": 598, "strongest_harmonic_infrared_bands_[cm⁻¹,km/mol]": [[579, 154], [1099, 343], [1128, 522], [3021, 220], [3109, 184]], "atoms_Å": "Sn 0.000 0.000 0.000; C -3.159 0.244 -1.198; C -2.595 -1.103 -0.807; O -1.646 -1.017 0.240; H -3.925 0.132 -1.968; H -3.603 0.742 -0.335; H -2.379 0.896 -1.606; H -3.395 -1.751 -0.437; H -2.156 -1.593 -1.684; C 2.800 0.587 -1.815; C 1.446 0.576 -2.487; O 0.526 -0.294 -1.854; H 3.216 -0.421 -1.768; H 2.732 0.977 -0.795; H 3.497 1.225 -2.363; H 1.540 0.217 -3.516; H 1.043 1.595 -2.531; C -1.238 2.099 2.354; C -0.059 2.516 1.505; O -0.080 1.936 0.214; H -2.178 2.340 1.855; H -1.222 1.022 2.552; H -1.217 2.609 3.320; H 0.877 2.273 2.021; H -0.074 3.599 1.349; C 1.583 -2.921 0.662; C 1.203 -1.989 1.789; O 1.203 -0.627 1.400; H 0.847 -2.884 -0.148; H 2.557 -2.652 0.250; H 1.628 -3.954 1.015; H 0.225 -2.273 2.195; H 1.929 -2.069 2.603"}}, {"species": "HF", "name": "hydrogen fluoride", "formula": "HF", "smiles": "F", "spin": "singlet"}, {"species": "SnF(OEt)3", "name": "triethoxofluorotin", "formula": "C6H15FO3Sn", "spin": "singlet", "starts_relaxed": {"by the learned potential": 72, "by DFT, until clearly higher": 3}, "in_PBE0-D3(BJ)": {"bonds_to_the_centre": [{"ligand": "F", "count": 1, "distances_Å": {"Sn–F": 1.921}, "bond_order": 0.57, "relaxed_force_constant_N_per_m": 355, "ligand's_intrinsic_charge_e": -0.6}, {"ligand": "OEt", "count": 3, "distances_Å": {"Sn–O": 1.938}, "bond_order": 0.76, "relaxed_force_constant_N_per_m": 342, "ligand's_intrinsic_charge_e": -0.43}], "angles_degrees": {"F–Sn–O": [106, 108, 110], "O–Sn–O": [109, 110, 113]}, "centre's_charge_e": {"intrinsic": 1.89, "Bader": 2.5}, "dipole_moment_D": 0.68, "highest_filled_level_eV": -8.02, "orbital_gap_eV": 6.55, "zero_point_energy_kJ_per_mol": 557.5, "entropy_at_298_K_J_per_mol_K": 544, "strongest_harmonic_infrared_bands_[cm⁻¹,km/mol]": [[592, 136], [1101, 326], [1125, 323], [3026, 179], [3109, 121]], "atoms_Å": "Sn 0.000 0.000 0.000; F 1.466 -0.661 -1.049; C -1.171 -3.033 -0.482; C -1.641 -1.954 -1.429; O -1.612 -0.658 -0.851; H -1.753 -3.021 0.441; H -1.268 -4.018 -0.943; H -0.114 -2.901 -0.226; H -2.683 -2.127 -1.713; H -1.042 -1.970 -2.347; C 0.125 2.306 -2.390; C -0.508 2.683 -1.072; O 0.003 1.939 0.024; H 1.211 2.401 -2.340; H -0.245 2.950 -3.192; H -0.118 1.275 -2.665; H -1.597 2.572 -1.129; H -0.299 3.731 -0.838; C 2.388 0.404 2.195; C 1.024 0.049 2.741; O 0.215 -0.653 1.809; H 2.999 0.878 2.966; H 2.307 1.118 1.367; H 2.907 -0.486 1.837; H 0.506 0.953 3.081; H 1.124 -0.617 3.603"}}, {"species": "EtOH", "name": "ethanol", "formula": "C2H6O", "smiles": "CCO", "spin": "singlet"}], "run_times": ["search over shapes, conformers and spins, with the learned potential OrbMol-v2, 4 runs (2 to 33 atoms): 10 to 1,170 s each on 4 vCPUs (AMD EPYC).", "PBE0-D3(BJ) relaxations and vibrations, in the DFT code, 2 runs (26 to 33 atoms): 335 to 442 s each on 16 vCPUs (AMD EPYC).", "single points in four functionals, with PBE0's charges and bond orders, in the DFT code, 3 runs (26 to 35 atoms): 134 to 249 s each on 16 vCPUs (AMD EPYC).", "PBE0-D3(BJ) relaxations and vibrations, in the DFT code, 2 runs (2 to 9 atoms): 4 to 13 s each on 4 vCPUs (AMD EPYC).", "single points in four functionals, with PBE0's charges and bond orders, in the DFT code, 2 runs (2 to 9 atoms): 9 to 28 s each on 4 vCPUs (AMD EPYC).", "PBE0 single points without and with spin–orbit coupling, in the DFT code, 2 runs (33 to 35 atoms): 32 s each on 16 vCPUs (AMD EPYC).", "CCSD(T) in a triple-zeta basis, and MP2 in a quadruple-zeta one, in the DFT code (33 atoms): 60 s on one H200.", "PBE0 single points without and with spin–orbit coupling, in the DFT code, 2 runs (2 to 9 atoms): 3 to 4 s each on 4 vCPUs (AMD EPYC).", "CCSD(T) in a triple-zeta basis, and MP2 in a quadruple-zeta one, in the DFT code (2 atoms): 3 s on 4 vCPUs (AMD EPYC).", "PBE0 single points without and with spin–orbit coupling, in the DFT code (26 atoms): 33 s on 8 vCPUs (AMD EPYC).", "CCSD(T) in a triple-zeta basis, and MP2 in a quadruple-zeta one, in the DFT code, 2 runs (26 to 35 atoms): 45 to 102 s each on one H100.", "CCSD(T) in a triple-zeta basis, and MP2 in a quadruple-zeta one, in the DFT code (9 atoms): 7 s on 8 vCPUs (AMD EPYC).", "search for the saddle point, with the learned potential OrbMol-v2 (35 atoms): 2,198 s on 4 vCPUs (AMD EPYC).", "PBE0-D3(BJ) saddle search and vibrations, in the DFT code (35 atoms): 398 s on 16 vCPUs (AMD EPYC)."]}